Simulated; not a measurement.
{"formula": "Bi2NiGaO6", "space_group": "R3", "property": "electric field gradients and quadrupole couplings", "method": {"name": "r²SCAN+U (U = 2.4 eV on Ni)", "program": "our DFT code", "known_error": "In our tests on 74 crystals, none a known magnet or with a U, 83 quadrupole couplings lay typically 10% from the measured ones, but small ones can be far off, and in four salts with nearly degenerate d orbitals Fe's Mössbauer splittings were mostly 1.6 to 3 times too large."}, "notes": ["The gradients are for atoms at rest. Vzz is the tensor's principal value of largest size. A coupling is the size of eQVzz/h, for the isotope's tabulated quadrupole moment Q (Stone, IAEA, INDC(NDS)-0833, 2021, and for Bi arXiv:2503.19488). A site's number counts its element's sites in the structure's order. The gradients are calculated with harder PAW data than usual, which can change the gradients at elements other than Bi by about a tenth.", "Spin–orbit coupling is left out, which can move the gradients at and beside Bi. In our tests it moved some heavy elements' by next to nothing, and Bi's in Bi₂Se₃ by over half.", "The gradient at Ni is less sure than the known error says. In our repeats of gradients over 0.3 × 10²¹ V/m² that passed our other checks, our DFT code's and VASP's sizes differed by over a quarter at 17 of 48 sites of Ni and 12 of 44 of Ir, against 4% of all others.", "The remaining notes are on the crystal's structure and ground state.", "In our tests on oxides of divalent Mn or Ni, the gap in r²SCAN with a U was mostly too narrow, by up to 1.8 eV.", "r²SCAN+U can choose the wrong magnetic order, or give one to a crystal that really has none."], "caution": "Some of these results are doubtful; see the notes after them.", "values": {"sites": {"Bi1": {"Vzz_1e21_V_per_m2": -8.75, "asymmetry": 0.05, "Vzz_axis": "along c", "isotope": "209Bi", "quadrupole_coupling_size_MHz": 89.3, "highest_NQR_line_MHz": 14.9}, "Bi2": {"Vzz_1e21_V_per_m2": -13.4, "asymmetry": 0.04, "Vzz_axis": "along c", "isotope": "209Bi", "quadrupole_coupling_size_MHz": 137, "highest_NQR_line_MHz": 22.8}, "Ni": {"Vzz_1e21_V_per_m2": -0.35, "asymmetry": 0.84, "isotope": "61Ni", "quadrupole_coupling_size_MHz": 1.36, "highest_NQR_line_MHz": 0.757}, "Ga": {"Vzz_1e21_V_per_m2": 2.48, "asymmetry": 0.04, "isotope": "69Ga", "quadrupole_coupling_size_MHz": 10.3, "highest_NQR_line_MHz": 5.13}, "O1": {"Vzz_1e21_V_per_m2": 4.26, "asymmetry": 0.68, "isotope": "17O", "quadrupole_coupling_size_MHz": 2.64, "highest_NQR_line_MHz": 0.736}, "O2": {"Vzz_1e21_V_per_m2": -4.71, "asymmetry": 0.39, "isotope": "17O", "quadrupole_coupling_size_MHz": 2.91, "highest_NQR_line_MHz": 0.85}}}, "structure": {"cell": {"a": 5.507, "c": 13.96}, "sites": [["Bi", "3a", 0, 0, 0], ["Bi", "3a", 0, 0, 0.4935], ["Ni", "3a", 0, 0, 0.216], ["Ga", "3a", 0, 0, 0.7169], ["O", "9b", 0.0813, 0.7203, 0.2852], ["O", "9b", 0.0963, 0.3469, 0.7818]], "relaxed_in": "r²SCAN+U (U = 2.4 eV on Ni)", "starting_structure": "a calculated one from the Alexandria database"}, "ground_state": {"method": "r²SCAN+U", "program": "our DFT code", "energy_above_hull_meV_per_atom": 91, "magnetic_order": "antiferromagnetic", "kind_of_order_is_decided_in_this_method": false}, "notes_on_the_results": {"notes": ["By Löwdin's projections, Bi1's p orbital along the axis of Vzz holds 0.58 electrons, and the two across it 0.54 each on average; Bi2's p orbital along the axis of Vzz holds 0.55 electrons, and the two across it 0.52 each on average. These counts move charge from anions to cations, so they compare only between sites with like neighbours, and to about 0.03 electron. In our tests an imbalance of under 0.2 electron followed the gradient poorly.", "The gradients are those of the magnetic state, whose order, uneven filling of the orbitals or slight distortion can give a site a gradient or an asymmetry that the structure's symmetry forbids. Where it makes a site's atoms differ, the largest is given. Vzz runs from +4.01 to +4.26 at O1. An NQR line leaves out the hyperfine field of that order, which would split it.", "Where the asymmetry is near 1, Vzz's sign and axis say little.", "The remaining notes are on the crystal's structure and ground state.", "The magnetic order is undecided, since the states that were compared may fill their orbitals differently.", "The electrons with a U may settle in several states, and this is the lowest that a search found in this cell."]}, "run_times": {"this_property": ["Our DFT code, r²SCAN+U single point with electric field gradients (20 atoms, 168 k-points, spin-polarised, 800 eV cutoff): 4.0 min on 16 vCPUs (AMD EPYC).", "Our DFT code, r²SCAN+U single point (20 atoms, 168 k-points, spin-polarised): 93 s on 16 vCPUs (AMD EPYC).", "Together these used 88 vCPU-minutes."]}}